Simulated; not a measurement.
{"formula": "Ba2SrGa2Sn2", "space_group": "Immm", "property": "optical response and colour of a metal", "method": {"name": "r²SCAN", "program": "dft", "known_error": "In our tests on 21 metals, its reflectance near 633 nm missed the measured one by 4 percentage points in the median, but by 19 to 28 in copper, TiN and AuAl₂, and in an earlier test by 38 in VN."}, "notes": ["The spectrum is that of independent particles, without local fields or spin–orbit coupling. The free electrons' damping isn't calculated, but taken as 0.1 eV. The transitions between bands are smeared by 0.1 eV, and their lifetimes, which would smooth peaks and dips, are left out.", "A reflectance is a flat surface's at normal incidence, and the colour is that of its mirror reflection in daylight. They and ε are means over polarisations. The film is free-standing and has that mean ε, and the sunlight is AM1.5G. The sphere is far smaller than the wavelength, and a value for a range is a mean over photon energy.", "The lowest plasmon is taken as the first energy at which ε₁ rises through zero with an ε₂ under 2, or under 5 if that zero is sharp. The strongest peak of energy loss can lie far higher. Over 8 eV ε₁ often grazes zero, so the plasmon can be many eV wide, and another zero could have counted. Its energy hasn't been tested against measurement."], "values": {"unscreened_plasma_energy_of_free_electrons_eV": 2.12, "least_unscreened_plasma_energy_over_polarisations_eV": 0.91, "polarisation_of_plasmon_and_onset": "along a", "lowest_plasmon_eV": 10.58, "interband_onset_eV": 0.43, "reflectance_percent": {"450 nm": 47, "550 nm": 48, "633 nm": 43, "650 nm": 43}, "permittivity_at_633_nm": {"ε1": 9.8, "ε2": 16}, "interband_ε2": {"0.5 eV": 3.8, "0.75 eV": 6.9, "1 eV": 15, "1.25 eV": 15, "1.5 eV": 12, "2 eV": 16, "3 eV": 12, "5 eV": 5.4}, "colour_CIELAB": {"L*": 74, "a*": -5, "b*": -1, "C*": 5}, "sunlight_absorbed_by_an_opaque_piece_percent": 56, "daylight_through_a_10_nm_film_percent": 25, "width_of_hyperbolic_range_eV": 0.22, "absorption_of_a_small_sphere_in_water_um2_per_um3": {"400 to 700 nm": 13, "700 to 1350 nm": 4.7}, "mean_interband_ε2_from_800_to_2500_nm": 11}, "structure": {"cell": {"a": 4.558, "b": 5.09, "c": 20.394}, "sites": [["Ba", "4i", 0, 0, 0.1801], ["Sr", "2b", 0, 0.5, 0.5], ["Ga", "4j", 0.5, 0, 0.4412], ["Sn", "4i", 0, 0, 0.3673]], "relaxed_in": "r²SCAN", "starting_structure": "a calculated one from the Open Quantum Materials Database"}, "ground_state": {"method": "r²SCAN", "program": "dft", "energy_above_hull_meV_per_atom": 26, "magnetic_order": "none"}, "notes_on_the_results": {"notes": ["The free electrons' plasma energy is 2.12 eV (2.9 along a, 2.1 along b and 0.9 along c). The plasmon is given for light polarised along a, where the crystal conducts best. That polarisation's ε₁ first rises through zero at 0.60 eV, but with an ε₂ of 5.4 that is too damped to count as a plasmon. The lowest zero that is sharp, or has little loss, is the plasmon at 10.58 eV.", "Up to 8 eV, the mean ε₂ of the transitions between bands has local peaks of 17 at 1.1 eV and 20 at 2.3 eV. For light polarised along a, the ε₂ of the transitions between bands first reaches 1 at 0.43 eV. A clear window, in which it stays under 1 just above the plasmon, is looked for only where the plasmon lies under 5 eV.", "At 633 nm, by axis, ε is 13 + 22i along a, 7.9 + 6.5i along b and 8.1 + 20i along c. Depending on the polarisation, it reflects 51% along a, 30% along b and 49% along c, a contrast of 20 points by the unrounded values.", "The absorption of a small sphere of it in water has no strong, clear peak between 0.5 and 5 eV, but rises to 102 μm² per μm³ by 5 eV. The sphere's plasmon needs ε₁ near −3.5 and a small ε₂.", "From 0.3 eV, the lowest energy that is looked at, to 0.52 eV the crystal is hyperbolic: ε₁ is negative for one polarisation and positive for another, and in both larger in size than ε₂. The loss matters least at 0.36 eV, where ε is −39 + 18i along a, −17 + 13i along b and 19 + 8.3i along c. Its upper end is set by the negative ε₁, and just beyond it ε is −6.6 + 6.7i along a."]}, "run_times": {"this_property": ["r²SCAN single point with independent-particle optics (7 atoms, 320 k-points, 160-point k-mesh for the optics, 122 bands, k·p interpolation between the k-points): 1.8 min on 4 vCPUs (AMD EPYC)."]}}